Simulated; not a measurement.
{"material": "ZrO2 with Sc on 6.25% of the cation sites and V on 6.25% of the cation sites, stress-free", "series": ["ZrO2 with 2 Sc on cation sites and 2 X on cation sites, in a cell of 32 formula units, stress-free: the element X changes", "Fluorite oxides with 2 Sc on cation sites and 2 V on cation sites, in a cell of 32 formula units, stress-free: the host changes", "ZrO2 with 2 X on cation sites and 2 V on cation sites, in a cell of 32 formula units, stress-free: the element X changes", "ZrO2 with n Sc on cation sites and n V on cation sites, in a cell of 32 formula units, stress-free: the number n changes"], "method": "Plane-wave PAW DFT in our DFT code, with static nuclei, in a neutral periodic cell of 32 formula units, Zr28Sc2V2O64. Structures were searched with the learned potential PET-MAD, which also proposed the steps, and relaxed on r²SCAN+rVV10's forces at the k-point (¼, ¼, ¼). Values in r²SCAN, PBEsol and LDA are each relaxed again in that functional, on its own lattice, and HSE06's are single points on the r²SCAN+rVV10 structures. Energies, gaps and charges are taken on four k-points that include Γ, after a search for lower electronic states, which also tries spin in the main method, and in the others if the gap is narrow. A gap is between the last filled and the first empty level there, a defect's included. The smooth cutoff is centred at 570 eV, or 510 eV in HSE06. The cell's edges are free and its angles held. The polar phase's long axis is a, its polar and spacer layers alternate along b, and its polar axis is c. Space groups are those of the pure oxides. The starting state was tested for a plateau by relaxing its atoms further, towards 0.001 eV/Å, and then its cell if they moved, and any fall of over 0.5 meV per formula unit was kept. The reversed states and any minimum on a route weren't tested so. The cations are in one fixed quasi-random arrangement. Coordinations are Hoppe's effective ones, with their weighted bond lengths. The dopants' and vacancies' sites aren't searched again in the reversed state, so it can differ in energy. Uniform reversal is a climbing elastic band on which the rows of anions along c are held in step, as is the ions' net shift along a and b. The atoms are otherwise free. A barrier is its top over the starting state. That top wasn't tested for a second unstable direction, so a lower way may lie beside it. The polarisation is half the charge that a reversal moves along c, by Berry phases. Those phases, and the images' and the reversed state's energies, are at (¼, ¼, ¼). The steepest slope is the field along c at which the band's own path would run downhill throughout. Nothing is relaxed in a field, so it only estimates the intrinsic coercive field. Real films switch by nuclei and moving walls, at lower fields. The free path holds no atoms, and its barrier depends on the cell's size. It was searched with PET-MAD, on which its way between the saddles rests. The other methods have only the saddle that is highest in the main one.", "known_errors": ["The checks against measurements give mean differences, for r²SCAN+rVV10 unless another method is named. Our marks were set beforehand. A value's is in brackets, and changes between compositions or stresses have to be within 50% of their size, with 80% going the right way.", "The polarisation by the tetragonal route, against spontaneous ones inferred from Y-doped HfO2 films: 12% off on 3 values (mark 20%). This met our marks.", "That polarisation, against √3 times the remanent one of (111) HfO2 films with Ce, Y or Zr: 2.1 times as large on 5 values (mark 20%); the changes are 46% off; 2 of 2 go the right way. This missed our marks. A remanent value counts only the part of a film that is polar and switches.", "The steepest slope of a uniform reversal's energy against its polarisation, on the route where it's least, against the coercive fields along c of (111) HfO2 films with Ce, Y or Zr: 7.7 times as large on 5 values (mark 50%). This missed our marks. Films switch by nuclei and moving walls.", "Barriers have no measured values. Other dopants weren't checked, nor the effects of vacancies or strain.", "VASP's r²SCAN+rVV10 differs by 4% on 22 barriers (of 74 meV per formula unit on average).", "In undoped crystals, on 24 barriers (of 106 meV per formula unit on average), the differences from the RPA are 5% for r²SCAN+rVV10, 7% for r²SCAN, 5% for PBEsol, 9% for LDA and 12% for HSE06.", "The free path is searched twice, the second time harder, and the lower sound one is kept. ", "Our DFT code warns that the Berry phases' mesh is coarse, but 2×2×4 k-points changed 15 polarisations by 0.3% at most.", "Another quasi-random arrangement of the dopants changed 48 uniform barriers by 11% on average, and 37 meV per formula unit at most."], "doubts": ["Some of these results are doubtful; see the notes after them."], "starting_state": {"r²SCAN+rVV10": {"a_b_c_A": [5.298, 5.037, 5.075], "volume_per_cation_site_A3": 33.86, "by_element": {"Sc": {"coordination": 6.3, "bond_A": 2.138, "bader_charge_e": 2.14}, "Zr": {"coordination": 6.4, "bond_A": 2.132, "bader_charge_e": 2.69}, "V": {"coordination": 4.7, "bond_A": 1.84, "bader_charge_e": 2.36}, "O": {"coordination": 3.1, "bond_A": 2.101, "bader_charge_e": -1.32}}, "mean_anion_shifts_from_fluorite_A": {"tetragonal_along_a": 0.384, "polar_along_c": 0.224, "antipolar_along_c": 0.249}}, "gap_eV": {"r²SCAN+rVV10": 2.21, "HSE06": 3.38}}, "uniform_reversal": {"by the tetragonal structure": {"motion": "The threefold oxygens go back through their fluorite sites, and the same layers end polar.", "barrier_meV_per_formula_unit": {"r²SCAN+rVV10": 11.4, "r²SCAN": 10.8, "PBEsol": 14.3, "LDA": 14.2, "HSE06": 10.6}, "polarisation_uC_per_cm2": {"r²SCAN+rVV10": 41.9, "r²SCAN": 38.4, "PBEsol": 44.5, "LDA": 48.9}, "steepest_slope_as_a_field_there_and_back_MV_per_cm": {"r²SCAN+rVV10": [8.5, 8.3], "r²SCAN": [7.9, 7.6], "PBEsol": [7.8, 7.6], "LDA": [9.4, 9.4]}, "reversed_state's_energy_meV_per_formula_unit": {"r²SCAN+rVV10": 0.5, "r²SCAN": 0.9, "PBEsol": 0.6, "LDA": -0.1}, "r²SCAN+rVV10": {"tetragonal_minimum": "yes", "note": "A structure on the way lies below both polar states, so they're only metastable against it.", "anions'_mean_travel_against_the_cations_A": 0.458, "effective_charge_of_an_anion_over_that_travel_e": -1.93, "images": {"charge_switched_uC_per_cm2": [0.0, 5.7, 11.3, 16.0, 26.3, 35.1, 42.1, 48.6, 55.8, 62.3, 68.2, 76.7, 83.9], "energy_meV_per_formula_unit": [0.0, 3.9, 9.5, 11.4, 1.7, -13.5, -19.8, -14.4, -2.0, 7.8, 11.2, 5.9, 0.5], "largest_force_left_eV_per_A": 0.04}}, "top": {"r²SCAN+rVV10": {"a_b_c_A": [5.273, 5.063, 5.077], "volume_per_cation_site_A3": 33.88, "by_element": {"Sc": {"coordination": 6.1, "bond_A": 2.138, "bader_charge_e": 2.14}, "Zr": {"coordination": 6.2, "bond_A": 2.127, "bader_charge_e": 2.69}, "V": {"coordination": 4.1, "bond_A": 1.785, "bader_charge_e": 2.35}, "O": {"coordination": 3.0, "bond_A": 2.09, "bader_charge_e": -1.32}}, "mean_anion_shifts_from_fluorite_A": {"tetragonal_along_a": 0.347, "polar_along_c": 0.131, "antipolar_along_c": 0.139}}, "gap_eV": {"r²SCAN+rVV10": 2.5, "HSE06": 3.65}}}, "with the layers changing roles": {"motion": "The spacer layers turn polar as the polar ones turn into spacers. Halfway is the Pbcn structure, or the tetragonal one where the antipolar shift vanishes.", "barrier_meV_per_formula_unit": {"r²SCAN+rVV10": 13.8, "r²SCAN": 13.0, "PBEsol": 16.7, "HSE06": 14.5}, "polarisation_uC_per_cm2": {"r²SCAN+rVV10": 42.3, "r²SCAN": 39.0, "PBEsol": 44.4, "LDA": 48.5}, "steepest_slope_as_a_field_there_and_back_MV_per_cm": {"r²SCAN+rVV10": [5.3, 6.7], "r²SCAN": [4.2, 6.5], "PBEsol": [4.8, 7.0], "LDA": [7.2, 7.2]}, "reversed_state's_energy_meV_per_formula_unit": {"r²SCAN+rVV10": -3.7, "r²SCAN": -3.4, "PBEsol": -3.5, "LDA": -3.2}, "antipolar_shift_near_halfway_A": {"r²SCAN+rVV10": 0.02, "r²SCAN": 0.02, "PBEsol": 0.02, "LDA": 0.02}, "r²SCAN+rVV10": {"anions'_mean_travel_against_the_cations_A": 0.46, "effective_charge_of_an_anion_over_that_travel_e": -1.94, "images": {"charge_switched_uC_per_cm2": [0.0, 9.7, 20.4, 27.3, 36.6, 42.7, 50.0, 58.1, 64.2, 68.1, 74.0, 77.1, 84.5], "energy_meV_per_formula_unit": [0.0, 6.6, 12.0, 10.1, 3.0, 0.1, 3.9, 12.1, 13.8, 12.4, 6.1, 1.6, -3.7], "largest_force_left_eV_per_A": 0.07}}, "top": {"r²SCAN+rVV10": {"a_b_c_A": [5.267, 5.072, 5.068], "volume_per_cation_site_A3": 33.84, "by_element": {"Sc": {"coordination": 6.2, "bond_A": 2.144, "bader_charge_e": 2.14}, "Zr": {"coordination": 6.2, "bond_A": 2.126, "bader_charge_e": 2.69}, "V": {"coordination": 4.2, "bond_A": 1.795, "bader_charge_e": 2.35}, "O": {"coordination": 3.0, "bond_A": 2.09, "bader_charge_e": -1.32}}, "mean_anion_shifts_from_fluorite_A": {"tetragonal_along_a": 0.342, "polar_along_c": -0.118, "antipolar_along_c": 0.119}}, "gap_eV": {"r²SCAN+rVV10": 2.39, "HSE06": 3.54}}}, "across the cation planes": {"motion": "The threefold oxygens go on through a plane of cations, by the Pbcm structure. That moves charge the opposite way to the other two routes.", "barrier_meV_per_formula_unit": {"r²SCAN+rVV10": 107.3, "r²SCAN": 125.8, "PBEsol": 109.1, "LDA": 97.6, "HSE06": 148.5}, "polarisation_uC_per_cm2": {"r²SCAN+rVV10": 79.3, "r²SCAN": 82.0, "PBEsol": 78.5, "LDA": 76.5}, "steepest_slope_as_a_field_there_and_back_MV_per_cm": {"r²SCAN+rVV10": [10.1, 11.5], "r²SCAN": [10.8, 12.6], "PBEsol": [11.2, 11.9], "LDA": [11.7, 10.5]}, "reversed_state's_energy_meV_per_formula_unit": {"r²SCAN+rVV10": 3.2, "r²SCAN": 3.3, "PBEsol": 3.1, "LDA": 3.8}, "r²SCAN+rVV10": {"anions'_mean_travel_against_the_cations_A": 0.816, "effective_charge_of_an_anion_over_that_travel_e": -2.05, "images": {"charge_switched_uC_per_cm2": [0.0, 9.3, 20.9, 33.8, 53.2, 78.5, 102.4, 122.2, 136.7, 149.5, 158.7], "energy_meV_per_formula_unit": [0.0, 6.7, 22.0, 48.2, 84.2, 107.3, 84.6, 54.2, 33.3, 16.5, 3.2], "largest_force_left_eV_per_A": 0.05}}, "top": {"r²SCAN+rVV10": {"a_b_c_A": [5.261, 4.972, 4.99], "volume_per_cation_site_A3": 32.63, "by_element": {"Sc": {"coordination": 5.8, "bond_A": 2.116, "bader_charge_e": 2.12}, "Zr": {"coordination": 6.2, "bond_A": 2.131, "bader_charge_e": 2.67}, "V": {"coordination": 5.3, "bond_A": 1.874, "bader_charge_e": 2.34}, "O": {"coordination": 3.0, "bond_A": 2.091, "bader_charge_e": -1.31}}, "mean_anion_shifts_from_fluorite_A": {"tetragonal_along_a": 0.367, "polar_along_c": 0.622, "antipolar_along_c": 0.623}}, "gap_eV": {"r²SCAN+rVV10": 2.16, "HSE06": 3.28}}}}, "easiest_uniform_route": {"r²SCAN+rVV10": "by the tetragonal structure", "r²SCAN": "by the tetragonal structure", "PBEsol": "by the tetragonal structure", "LDA": "by the tetragonal structure", "HSE06": "by the tetragonal structure"}, "lowest_free_path_found": {"search": "PET-MAD relaxed 14 paths, towards 3 reversed states. The one that was kept, by its r²SCAN+rVV10 top, began as the route with the layers changing roles, taken as a moving front. It has 2 high summits in PET-MAD, of which r²SCAN+rVV10 refined 1.", "barrier_meV_per_formula_unit": {"r²SCAN+rVV10": 6.6, "r²SCAN": 6.2, "PBEsol": 8.4, "LDA": 8.2, "HSE06": 4.8}, "PET-MAD": {"deepest_well_on_the_way_under_both_polar_states_meV_per_formula_unit": 10}, "r²SCAN+rVV10": {"barrier_eV_per_cell": 0.21, "barrier_over_the_lowest_uniform_one": 0.58, "rows_of_oxygen_at_the_top": {"under a fifth of the way": 9, "on their way": 6, "over four fifths of the way": 1}}, "top": {"r²SCAN+rVV10": {"a_b_c_A": [5.277, 5.058, 5.082], "volume_per_cation_site_A3": 33.91, "by_element": {"Sc": {"coordination": 6.1, "bond_A": 2.133, "bader_charge_e": 2.14}, "Zr": {"coordination": 6.3, "bond_A": 2.128, "bader_charge_e": 2.69}, "V": {"coordination": 4.3, "bond_A": 1.796, "bader_charge_e": 2.35}, "O": {"coordination": 3.0, "bond_A": 2.092, "bader_charge_e": -1.32}}, "mean_anion_shifts_from_fluorite_A": {"tetragonal_along_a": 0.356, "polar_along_c": 0.139, "antipolar_along_c": 0.155}}, "gap_eV": {"r²SCAN+rVV10": 2.46, "HSE06": 3.63}}}, "changes": {"from": "ZrO2, stress-free", "the barrier to uniform reversal by the tetragonal structure, in meV per formula unit": {"r²SCAN+rVV10": -30.8, "r²SCAN": -30.0, "PBEsol": -27.2, "LDA": -24.8, "HSE06": -30.5, "methods_agree_on_the_sign": "yes"}, "the barrier to uniform reversal with the layers changing roles, in meV per formula unit": "Not compared, as the two cases' bands pass by different structures halfway.", "the barrier to uniform reversal across the cation planes, in meV per formula unit": {"r²SCAN+rVV10": -21.8, "r²SCAN": -16.6, "PBEsol": -25.7, "LDA": -33.1, "HSE06": -15.3, "methods_agree_on_the_sign": "yes"}, "the barrier on the lowest free path found, in meV per formula unit": {"r²SCAN+rVV10": -35.6, "r²SCAN": -34.6, "PBEsol": -33.2, "LDA": -30.1, "HSE06": -36.1, "methods_agree_on_the_sign": "yes", "note": "The two paths lead to different reversed states, by different routes, which the methods can rank differently. The two paths differ in kind, as only one has its rows in step at its top."}, "the polarisation that reverses by the tetragonal structure, in μC/cm²": {"r²SCAN+rVV10": -11.8, "r²SCAN": -13.3, "PBEsol": -10.0, "LDA": -7.5, "methods_agree_on_the_sign": "yes"}, "the polarisation that reverses across the cation planes, in μC/cm²": {"r²SCAN+rVV10": 12.8, "r²SCAN": 14.2, "PBEsol": 12.3, "LDA": 10.4, "methods_agree_on_the_sign": "yes"}}, "r²SCAN+rVV10_structure_at_the_top_by_the_tetragonal_structure": {"cell_A": [[10.546, 0.0, 0.0], [0.0, 10.125, 0.0], [0.0, 0.0, 10.153]], "fractional_positions": {"Sc": "0.0170 0.0054 0.0062; 0.5269 0.4949 0.5130", "Zr": "0.0112 0.0076 0.5024; 0.9855 0.2411 0.2508; 0.9964 0.2434 0.7530; 0.0057 0.5004 0.0071; 0.0052 0.5004 0.5050; 0.9929 0.7471 0.2597; 0.9911 0.7506 0.7608; 0.2413 0.0067 0.2523; 0.2402 0.9998 0.7538; 0.2535 0.2450 0.0030; 0.2636 0.2465 0.5066; 0.2405 0.5044 0.7558; 0.2549 0.7478 0.0098; 0.2570 0.7405 0.4986; 0.5022 0.0093 0.0129; 0.5054 0.9968 0.5024; 0.4984 0.2569 0.2679; 0.4874 0.2439 0.7577; 0.5053 0.5169 0.9963; 0.5000 0.7447 0.2531; 0.7387 0.0090 0.2539; 0.7485 0.0001 0.7682; 0.7567 0.2469 0.0000; 0.7562 0.2400 0.5109; 0.7364 0.5064 0.2500; 0.7510 0.4981 0.7530; 0.7671 0.7573 0.0071; 0.7599 0.7385 0.5046", "V": "0.2316 0.5031 0.2651; 0.4746 0.7471 0.7555", "O": "0.1425 0.1335 0.1346; 0.1092 0.1417 0.3833; 0.1474 0.1330 0.6329; 0.1109 0.1407 0.8853; 0.0775 0.3872 0.1557; 0.1736 0.4013 0.3958; 0.0932 0.3852 0.6458; 0.1622 0.3940 0.9053; 0.1593 0.6204 0.1480; 0.1014 0.6364 0.3899; 0.1509 0.6363 0.6371; 0.0996 0.6388 0.8939; 0.0943 0.8780 0.1506; 0.1668 0.8926 0.4039; 0.0767 0.8956 0.6575; 0.1647 0.8890 0.9009; 0.3936 0.1469 0.1316; 0.3586 0.1057 0.3843; 0.3961 0.1142 0.6314; 0.3546 0.1100 0.8854; 0.3174 0.3943 0.1760; 0.4212 0.3460 0.4263; 0.3366 0.3578 0.6661; 0.4138 0.3555 0.9181; 0.4061 0.6457 0.1152; 0.3399 0.6006 0.3607; 0.4080 0.6250 0.6368; 0.3466 0.6140 0.8835; 0.3448 0.8910 0.1296; 0.4130 0.8451 0.4031; 0.3271 0.8575 0.6486; 0.4172 0.8530 0.8860; 0.6413 0.1414 0.1311; 0.6046 0.1282 0.3816; 0.6470 0.1035 0.6276; 0.6057 0.1418 0.8827; 0.5678 0.4082 0.1617; 0.6673 0.3793 0.3971; 0.5999 0.3662 0.6558; 0.6652 0.4090 0.9156; 0.6489 0.6389 0.1188; 0.6047 0.6293 0.3744; 0.6641 0.6047 0.6149; 0.5849 0.6532 0.8537; 0.5826 0.9021 0.1676; 0.6641 0.8897 0.4160; 0.5667 0.8540 0.6689; 0.6644 0.9068 0.9266; 0.8888 0.1115 0.1295; 0.8554 0.1107 0.3840; 0.8977 0.1131 0.6326; 0.8574 0.1257 0.8765; 0.8286 0.3584 0.1539; 0.9199 0.3500 0.4083; 0.8447 0.3574 0.6507; 0.9113 0.3660 0.8976; 0.9002 0.6186 0.1318; 0.8546 0.6080 0.3807; 0.9055 0.6146 0.6351; 0.8488 0.6230 0.8814; 0.8334 0.8543 0.1701; 0.9197 0.8520 0.4166; 0.8210 0.8481 0.6660; 0.9107 0.8700 0.9054"}}, "notes_on_the_results": {"doubts": ["In r²SCAN+rVV10 the band by the tetragonal structure passes through a structure 20 meV per formula unit below both polar states. The barrier that is given counts from the start, and the climb out of that structure is larger."]}, "run_times": ["tighter r²SCAN+rVV10 relaxations of the phases in our DFT code, 12 runs (96 atoms): 52 to 90 s each on 8 vCPUs (AMD EPYC 9755).", "one route's r²SCAN+rVV10 relaxations and elastic bands in our DFT code, with starts and steps from PET-MAD, 3 runs (96 atoms): 677 to 1,665 s each on 8 vCPUs (AMD EPYC 9755).", "a search for paths with PET-MAD, and its r²SCAN+rVV10 saddles in our DFT code, 2 runs (96 atoms): 1,079 to 1,157 s each on 16 vCPUs (Intel Xeon 6975P-C, Intel Xeon Platinum 8488C).", "r²SCAN+rVV10 single points in our DFT code, with a search for lower electronic states and Bader charges (96 atoms): 1,856 s on 8 vCPUs (AMD EPYC 9755).", "the phases, bands and saddle relaxed again in r²SCAN, in our DFT code, with steps from PET-MAD (96 atoms): 1,518 s on 8 vCPUs (AMD EPYC 9755).", "tighter r²SCAN relaxations of the phases in our DFT code (96 atoms): 229 s on 8 vCPUs (AMD EPYC 9755).", "r²SCAN single points in our DFT code, with a search for lower electronic states (96 atoms): 817 s on 8 vCPUs (AMD EPYC 9755).", "the phases, bands and saddle relaxed again in PBEsol, in our DFT code, with steps from PET-MAD (96 atoms): 1,274 s on 8 vCPUs (AMD EPYC 9755).", "tighter PBEsol relaxations of the phases in our DFT code (96 atoms): 155 s on 8 vCPUs (AMD EPYC 9755).", "PBEsol single points in our DFT code, with a search for lower electronic states (96 atoms): 161 s on 8 vCPUs (AMD EPYC 9755).", "the phases, bands and saddle relaxed again in LDA, in our DFT code, with steps from PET-MAD (96 atoms): 1,589 s on 8 vCPUs (AMD EPYC 9755).", "tighter LDA relaxations of the phases in our DFT code (96 atoms): 117 s on 8 vCPUs (AMD EPYC 9755).", "LDA single points in our DFT code, with a search for lower electronic states (96 atoms): 194 s on 8 vCPUs (AMD EPYC 9755).", "HSE06 single points in our DFT code, with a search for lower electronic states (96 atoms): 58 s on one H100.", "r²SCAN+rVV10 single points in our DFT code, with a search for lower electronic states and Berry phases (96 atoms): 1,999 s on 8 vCPUs (AMD EPYC 9755).", "r²SCAN single points in our DFT code, with a search for lower electronic states and Berry phases (96 atoms): 1,749 s on 8 vCPUs (AMD EPYC 9755).", "PBEsol single points in our DFT code, with a search for lower electronic states and Berry phases (96 atoms): 409 s on 8 vCPUs (AMD EPYC 9755).", "LDA single points in our DFT code, with a search for lower electronic states and Berry phases (96 atoms): 494 s on 8 vCPUs (AMD EPYC 9755).", "r²SCAN+rVV10 single points in our DFT code, with a search for lower electronic states, 2 runs (96 atoms): 205 to 210 s each on 8 vCPUs (AMD EPYC 9755)."]}